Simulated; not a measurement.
{"formula": "MgNi3Si2", "space_group": "P6/mmm", "property": "relaxed structure and formation energy", "method": {"name": "r²SCAN", "program": "dft", "known_error": "On alloys and other crystals with few anions or none in our tests, it missed measured formation enthalpies by 0.05 eV per atom and volumes by 1.5% on average. Its competing phases and elements may have used any of our builds. Put on one zero, their energies agreed within 0.13 meV per atom in nine of ten, but about one magnetic run in fifty ended in another state."}, "notes": ["A learned potential took the relaxation's first steps, and DFT finished it. No distortion of lower symmetry was looked for, except any that an order of spins or orbitals brings, so the crystal may be unstable against one.", "The hull is built from a list of measured and predicted phases of these elements, in the same method. Most of those were relaxed by a learned potential and then loosely by DFT, which in a few left the potential's cell as it was.", "In our tests the cohesive energies of 22 transition metals missed by 0.4 eV per atom on average, and a compound carries its elements' errors in proportion.", "The states at the Fermi level are averaged over about 0.1 eV.", "The formation energy is relative to hcp Mg, ferromagnetic fcc Ni and diamond Si."], "caution": "Some of these results are doubtful; see the notes after them.", "structure": {"cell": {"a": 4.96, "c": 3.598}, "sites": [["Mg", "1a", 0, 0, 0], ["Ni", "3g", 0.5, 0, 0.5], ["Si", "2c", "1/3", "2/3", 0]], "relaxed_in": "r²SCAN", "before_relaxation": {"source": "a calculated one from the Alexandria database", "space_group": "P6/mmm", "cell": {"a": 5.006, "c": 3.634}, "sites": [["Mg", "1a", 0, 0, 0], ["Ni", "3g", 0.5, 0, 0.5], ["Si", "2c", "1/3", "2/3", 0]]}}, "values": {"formation_energy_eV_per_atom": -0.465, "energy_above_hull_meV_per_atom": 34, "cohesive_energy_eV_per_atom": 4.63, "band_gap_eV": 0.0, "states_at_fermi_level_per_eV_per_atom": 0.55, "unenhanced_sommerfeld_coefficient_mJ_per_K2_per_mol_of_atoms": 1.29, "density_g_per_cm3": 5.56, "volume_Å3_per_atom": 12.78, "magnetic_order": "ferromagnetic", "kind_of_order_is_decided_in_this_method": false, "net_moment_μB_per_formula_unit": 0.23, "dimensions_of_bonding": 3, "is_polar": false, "nearest_neighbours_Å": {"Ni–Si": 2.3, "Mg–Si": 2.86}, "neighbours": {"Mg": "6 Si at 2.86 Å, 12 Ni at 3.06 Å and 2 Mg at 3.60 Å", "Ni": "4 Si at 2.30 Å, 4 Ni at 2.48 Å and 4 Mg at 3.06 Å", "Si": "6 Ni at 2.30 Å, 3 Si at 2.86 Å and 3 Mg at 2.86 Å"}, "lowest_mixture_of_other_formulas": [{"formula": "Mg6Ni16Si7", "space_group": "Fm-3m", "share_of_atoms": 0.537, "formation_energy_eV_per_atom": -0.534, "structure_is_from": "the Materials Project"}, {"formula": "NiSi", "space_group": "Pnma", "share_of_atoms": 0.296, "formation_energy_eV_per_atom": -0.475, "structure_is_from": "the Materials Project"}, {"formula": "MgNiSi", "space_group": "Pnma", "share_of_atoms": 0.167, "formation_energy_eV_per_atom": -0.431, "structure_is_by_analogy": true}], "energy_above_that_mixture_meV_per_atom": 34}, "notes_on_the_results": {"notes": ["Another structure of this formula, one from Alexandria in space group P6_3/mmc, lies 10 meV per atom below the crystal. That structure has a formation energy of −0.475 eV per atom and 12.3 Å³ per atom, and is listed with 12 atoms in its primitive cell. On its own mesh of k-points, that structure's gap is zero in r²SCAN.", "The magnetic order is undecided, since the lowest states are too close to rank with confidence. DFT often gives a metal weak moments that the real one lacks, so this one's may not be real."]}, "run_times": {"relaxation_and_ground_state": ["The learned potential PET-OMat, first guess at the structure, which DFT may not use (6 atoms): 8 s on 4 vCPUs (Intel Xeon).", "r²SCAN single point, 13 runs: from 5 s (6 atoms, 490 k-points, light settings) to 41 s (12 atoms, 240 k-points, spin-polarised, light settings) on 4 vCPUs (AMD EPYC), summing to 3.4 min.", "r²SCAN relaxation, 2 runs (6 atoms): 12 s (640 k-points, 5 steps) and 13 s (1,400 k-points, 4 steps) on 4 vCPUs (AMD EPYC).", "r²SCAN relaxation (6 atoms, 1,400 k-points, spin-polarised, 5 steps): 9 s on 16 vCPUs (AMD EPYC).", "r²SCAN single point with band energies (6 atoms, 1,400 k-points, bands at 230 k-points, spin-polarised): 9 s on 16 vCPUs (AMD EPYC).", "Together these used 21 vCPU-minutes."]}}